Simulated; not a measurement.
{"formula": "Cs3Rb2NaBr6", "space_group": "C2/m", "property": "spin–orbit splittings at the band edges", "method": {"name": "r²SCAN with spin–orbit coupling", "program": "dft", "known_error": "In our tests on 11 semiconductors with no atom heavier than tellurium, r²SCAN's split-off energies were typically 5% under the measured ones (in Carrier and Wei, arXiv:cond-mat/0403409), while its gaps are usually too narrow, and its spin splittings have had only one test against measurement (Sakano et al., arXiv:1205.3005)."}, "notes": ["The bands, and so the gap, were made self-consistent with spin–orbit coupling, with no atom moved.", "The crystal has an inversion, which with time reversal keeps every level twofold, so no band's spins are split.", "The remaining notes are on the crystal's structure and ground state.", "The gap of a halide in r²SCAN+rVV10 is typically 25 to 35% too narrow, by our tests."], "caution": "Some of these results are doubtful; see the notes after them.", "values": {"r²SCAN_gap_without_the_coupling_eV": 4.84, "r²SCAN_gap_with_the_coupling_eV": 4.68, "valence_top_at": "Γ", "conduction_bottom_at": "Γ", "valence_spin_splitting_meV": 0, "valence_spin_splitting_coefficient_α_eV_Å": 0, "conduction_spin_splitting_meV": 0, "conduction_spin_splitting_coefficient_α_eV_Å": 0}, "structure": {"cell": {"a": 8.39, "b": 14.461, "c": 8.504, "beta": 109.2}, "sites": [["Cs", "2a", 0, 0, 0], ["Cs", "4g", 0, 0.3252, 0], ["Rb", "4h", 0, 0.1645, 0.5], ["Na", "2d", 0, 0.5, 0.5], ["Br", "4i", 0.2663, 0, 0.7285], ["Br", "8j", 0.226, 0.3456, 0.7173]], "relaxed_in": "r²SCAN+rVV10", "starting_structure": "a calculated one from the Alexandria database"}, "ground_state": {"method": "r²SCAN+rVV10", "program": "dft", "energy_above_hull_meV_per_atom": 49, "magnetic_order": "none"}, "notes_on_the_results": {"notes": ["Without the coupling, the valence edge at Γ has three levels within 33 meV. With it, the second pair of levels there lies 22 meV lower than the first, and the third 213 meV lower. The closest fit to one threefold level has a split-off energy of 201 meV. That doesn't count as a value, since without the coupling another level lies only 105 meV beyond them, and may be among those pairs.", "Without the coupling, the conduction edge isn't a threefold level that lies clear of the other bands, so it gets no split-off energy."]}, "run_times": {"this_property": ["r²SCAN single point, 2 runs (12 atoms): 13 s (3×3×3 k-mesh) and 17 s (84 k-points) on 4 vCPUs.", "r²SCAN single point with band energies (12 atoms, 3×3×3 k-mesh, bands at 75 k-points): 10 s on 16 vCPUs (Intel Xeon).", "r²SCAN single point with band energies (12 atoms, 3×3×3 k-mesh, bands at 5 k-points): 15 s on 4 vCPUs (Intel Xeon).", "r²SCAN+SOC single point with band energies (12 atoms, 3×3×3 k-mesh, with a search for the band edges over many further k-points): 8 s on 16 vCPUs (AMD EPYC).", "Together these used 7.8 vCPU-minutes."]}}